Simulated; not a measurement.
{"formula": "CaZrS3", "space_group": "Pnma", "property": "point defect", "of": {"defect": "Li on Ca's site"}, "method": {"name": "HSE06 supercell at one k-point, with the atoms held where r²SCAN left them after a search in PBEsol, and corrected for its size", "program": "VASP 6.6.1, with our DFT code for the band gap and the permittivities, and pydefect 0.10.1 for the correction"}, "notes": ["Charges from +1 to −1 were calculated, in a supercell of 60 atoms whose images lie 9.6 Å apart. There, at one mean-value k-point, away from Γ, VASP relaxed ten defect structures with PBEsol, and then, with r²SCAN, the best at each charge that the defect held. A relaxation stops, often at its first step in the second functional, once it is predicted to gain under 4 meV more in the first or 8 meV in the second, and that gain is counted. One that runs out of steps may have up to 50 meV left. The size correction (after Kumagai and Oba) uses a static permittivity of 45 to 46 by axis.", "This Li has no valence electron left to give once the defect's charge is −1, so at +1 the further holes are on the host's atoms. Only the nearest neighbours are listed, so longer bonds may be left out.", "The remaining notes are on the crystal's structure and ground state.", "The gap in r²SCAN is typically 20 to 30% too narrow, by our tests."], "values": {"host_band_gap_eV": 2.03, "stable_charges": [1, -1], "transition_levels": [{"charges": "+1/-1", "above_valence_band_eV": 0.6, "below_conduction_band_eV": 1.43}]}, "structure": {"cell": {"a": 7.056, "b": 9.623, "c": 6.556}, "sites": [["Ca", "4c", 0.0921, 0.25, 0.4671], ["Zr", "4a", 0, 0, 0], ["S", "4c", 0.4648, 0.25, 0.6253], ["S", "8d", 0.1904, 0.5635, 0.683]], "relaxed_in": "r²SCAN", "starting_structure": "a calculated one from the Materials Project"}, "ground_state": {"method": "r²SCAN", "program": "our DFT code", "energy_above_hull_meV_per_atom": 29, "magnetic_order": "none"}, "notes_on_the_results": {"notes": ["VASP then ran HSE06 on four of the defect's structures and on the perfect cell, with the atoms held. Those are the states that were stable in r²SCAN or might become so, and the hybrid hasn't tested any other charge. The valence-band top is the perfect cell's highest level, moved by r²SCAN's step from its k-point to the true top, and the gap of 2.0 eV is HSE06's by our DFT code.", "As the Fermi level rises through the gap, the defect's charge goes from +1 to −1. (+1/−1) lies 0.60 eV above the valence-band top and 1.43 eV below the conduction-band bottom. It takes more than one electron at once (negative U), and there the charge 0 lies 0.50 eV higher.", "Counting from the valence-band top, the study from r²SCAN's energies, in the same gap, has (+1/−1) at 0.52 eV.", "At a charge of −1, it has 3 S at 2.48 to 2.52 Å, where Ca had 8 S at 2.82 to 3.40 Å (of which 5 S are now 3.30 to 3.68 Å away), and lies 0.7 Å off the site. At a charge of +1, it has 5 S at 2.45 to 3.20 Å, where Ca had 8 S at 2.82 to 3.40 Å (of which 3 S are now 3.11 to 3.78 Å away), and lies 0.8 Å off the site, and 2 S atoms have moved 0.7 Å off their sites, and two S have formed a bond of 2.12 Å."], "on_the_method": {"known_error": "Only two deep acceptors' levels were checked, which were 0.06 and 0.13 eV deeper than measured."}}, "run_times": {"this_property": ["Our DFT code, r²SCAN single point (20 atoms, 24 k-points): 12 s on 4 vCPUs (AMD EPYC).", "Our DFT code, HSE06 single point with band energies (20 atoms, 24 k-points, bands at 5 k-points): 3.0 min on 16 vCPUs (AMD EPYC).", "Our DFT code, r²SCAN single point with band energies (20 atoms, 54 k-points, bands at 4 k-points): 20 s on 4 vCPUs (AMD EPYC).", "Our DFT code, r²SCAN DFPT Γ-point phonons, permittivity and Born charges with their ground state (20 atoms, 36 k-points, 210-point k-mesh for the density and further k-points of its own for the field's response): 2.6 min on 16 vCPUs (AMD EPYC).", "pydefect, finite-size charge corrections, 25 runs: 2 to 3 s each on 4 vCPUs, summing to 59 s.", "Its runs, timed or not, include those on the perfect crystal, and the semilocal search for the defect's structures."]}}